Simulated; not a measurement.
{"formula": "Ag5ZnGa4", "space_group": "C2/m", "property": "electric field gradients and quadrupole couplings", "method": {"name": "r²SCAN", "program": "dft", "known_error": "In our tests on 74 crystals, 83 quadrupole couplings of various elements lay typically 10% from the measured ones, and within 25% four times in five, though small ones can be far off."}, "notes": ["The gradients are for atoms at rest. Vzz is the tensor's principal value of largest size. A coupling is the size of eQVzz/h, for the isotope's tabulated quadrupole moment Q (Stone, IAEA, INDC(NDS)-0833, 2021). A site's number counts its element's sites in the structure's order."], "caution": "Some of these results are doubtful; see the notes after them.", "values": {"sites": {"Ag1": {"Vzz_1e21_V_per_m2": 4.79, "asymmetry": 0.35}, "Ag2": {"Vzz_1e21_V_per_m2": -4.36, "asymmetry": 0.26}, "Ag3": {"Vzz_1e21_V_per_m2": -3.89, "asymmetry": 0.72}, "Zn": {"Vzz_1e21_V_per_m2": -3.29, "asymmetry": 0.42, "isotope": "67Zn", "quadrupole_coupling_size_MHz": 9.69, "highest_NQR_line_MHz": 2.82}, "Ga1": {"Vzz_1e21_V_per_m2": -4.11, "asymmetry": 0.39, "Vzz_axis": "at 31° to its shortest bond (to Ag)", "isotope": "69Ga", "quadrupole_coupling_size_MHz": 17.0, "highest_NQR_line_MHz": 8.71}, "Ga2": {"Vzz_1e21_V_per_m2": -4.43, "asymmetry": 0.83, "Vzz_axis": "along c", "isotope": "69Ga", "quadrupole_coupling_size_MHz": 18.3, "highest_NQR_line_MHz": 10.2}}}, "structure": {"cell": {"a": 13.423, "b": 3.004, "c": 8.695, "beta": 90.14}, "sites": [["Ag", "2a", 0, 0, 0], ["Ag", "4i", 0.3232, 0, 0.0807], ["Ag", "4i", 0.3315, 0, 0.4411], ["Zn", "2c", 0, 0, 0.5], ["Ga", "4i", 0.165, 0, 0.2602], ["Ga", "4i", 0.492, 0, 0.2533]], "relaxed_in": "r²SCAN", "starting_structure": "a calculated one from the Alexandria database"}, "ground_state": {"method": "r²SCAN", "program": "dft", "energy_above_hull_meV_per_atom": 96, "magnetic_order": "none"}, "notes_on_the_results": {"notes": ["By Löwdin's projections, Ga1's p orbital along the axis of Vzz holds 0.80 electrons, and the two across it 0.75 each on average; Ga2's p orbital along the axis of Vzz holds 1.02 electrons, and the two across it 0.78 each on average. These counts move charge from anions to cations, so they compare only between sites with like neighbours, and to about 0.03 electron. In our tests such counts followed large changes of a gradient, but not always those of about 10%.", "At Ag1, Ag2, Ag3 and Zn, a coarser mesh of k-points may change the gradient by up to a quarter, or by 0.04 × 10²¹ V/m² where it is small.", "Where the asymmetry is near 1, Vzz's sign and axis say little."]}, "run_times": {"this_property": ["r²SCAN single point with electric field gradients, 2 runs (10 atoms): 37 s (2,240 k-points) and 66 s (1,152 k-points) on 16 vCPUs.", "r²SCAN single point (10 atoms, 540 k-points): 42 s on 16 vCPUs (Intel Xeon).", "Together these used 39 vCPU-minutes."]}}